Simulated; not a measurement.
{"series": "Guests making the same hops into vacancies of amorphous Ti₃₅Al₁₅N₅₀, in which only the guest changes", "guest": "Li", "host": "amorphous Ti₃₅Al₁₅N₅₀", "what": "One Li atom on a site of Ti, hopping into a vacancy of that site's element beside it. A real glass needn't diffuse by vacancies, which can close up, above all when it's warm.", "method": "Plane-wave PAW DFT in our DFT code, in neutral cells at the host's own lattice, with a Gaussian smearing of 0.1 eV and no vibrational terms. r²SCAN relaxed the atoms to about 0.025 eV/Å, and ran climbing-image elastic bands to 0.06, at the one k-point (¼, ¼, ¼) and without the program's default test that a top has only one unstable direction. Its energies are single points with a search for lower electronic states, on a shifted 2×2×2 mesh, with a smooth cutoff centred on 510 eV, and are extrapolated to no smearing. PBEsol and RPBE have the same structures, scaled to the host's volume in that functional, with no relaxation or search of their own, so a very low barrier can come out negative. They start from r²SCAN's state, or for a foreign guest from V to Ni afresh, with a moment on it.", "search": "The learned potential PET-MAD-S 1.6 tried 24 random vacancies, each with up to three of its nearest like atoms. 23 stayed open at both ends of a hop with a barrier, and each took its easiest such hop. r²SCAN ran 12 of them for the host's own atom, and these are among those that it confirmed. So they aren't a fair sample of all its sites, and probably favour that atom over a guest. A guest starts from that atom's band. The potential also relaxed three bowed paths for it, and r²SCAN ran the lowest that went another way, if that was about as low. Other neighbours' hops, and the vacancy's way back round the guest, weren't tried.", "definitions": "The substitution energy is that of exchanging a host atom for the guest, with both elements as reservoirs. It and the binding count from any lower state to which the host relaxed once its atom was put back (host_settled_by_eV). A vacancy's formation energy is against its own element too. The binding is positive where the guest makes the vacancy cheaper to form. The barrier is the path's top over its start. The activation over the host's own atom is the guest's barrier, less that atom's on the same hop and less the binding. An element's reference is its crystal, relaxed in each functional: body-centred cubic Li; hexagonal close-packed Ti. A rate is (kT/h) exp(−barrier/kT), with that prefactor assumed, for a guest that is already at the start. It ignores the hop back, and so is no rate of diffusion. Neighbours lie within 0.45 Å of the sum of the two covalent radii. Charges and volumes are Bader's, and are null where the program warned of unstable basins at or beside the guest, and for Be, whose charges proved erratic. Moments are Hirshfeld's, and in a host that is otherwise no magnet a small one on the cell alone may be an artefact. atoms_near lists those within 3.6 Å of the guest, by their x, y and z from it in Å. band is at the one k-point, and gives each image's distance of the guest from its start in Å, and its energy in eV. Of the other bands, an unfinished one was usually stopped as too high, so its top is no saddle, and one to no well ends under 0.05 eV below its top. band's_warnings are the program's own codes. estimated_change_at_a_relaxed_volume_eV comes from the pressures and the bulk modulus, and isn't included in any value.", "lab_check": "This sort of host hasn't been checked. In metallic glasses, changes between guests in the main method's mean activation over the host's own atom missed those in measured activation energies of diffusion by 105% of their size.", "known_errors": "Sites differ, and one guest's barriers in one host scatter by a median 60% of their mean. A missed path leaves a barrier too high. Twice as many bowed paths from another seed moved 48 barriers by a mean of 0.000 eV (0.0% of their mean size). Going from the one k-point to the mesh moved 1309 barriers of voids and vacancies by a mean of 0.05 eV (5% of their mean size), and a 3×3×3 mesh then moved 16 voids' barriers by a mean of 0.02 eV (1% of their mean size). VASP's r²SCAN, on the same structures, differed from 23 barriers by a mean of 0.005 eV (0.5% of their mean size). The test of a top's order left 13 voids' barriers unchanged, 12 of them in metallic glasses. Three more, in trial cells of nitrides, gave no comparison, as the repeat found a lower start. No larger cell was tried.", "the_host": {"cells": "3 periodic cells with no surface, chosen from four or five for a low energy and no strong Bragg peak, though so small a cell can be partly ordered or demixed. Learned potentials quenched them from the melt (NEP89, under 1 GPa, at about 400 K/ps; PET-MAD-S 1.6 at about 200 K/ps), with springs to keep hot anions from pairing. The learned PET-MAD-S 1.6 annealed each briefly and kept whichever of 430 or more local disturbances, swaps of unlike atoms among them, lowered it, and r²SCAN relaxed it to about zero stress. Such a glass can still settle further, and a deposited film can be more porous, less pure or crystalline.", "atoms_in_a_cell": {"Al": 18, "N": 60, "Ti": 42}, "in_r²SCAN_without_spin": {"density_g_cm3": 4.16, "one_cell's_rough_bulk_modulus_GPa": 170, "states_at_the_Fermi_level_per_eV_and_atom": 0.29, "mean_Bader_charges_e": {"Al": 2.34, "N": -1.94, "Ti": 1.77}}}, "over_the_hops": {"on_Ti_sites": {"substitution_energy_eV": {"count": 4, "mean": {"r²SCAN": 0.88, "PBEsol": 1.24, "RPBE": 0.74}, "r²SCAN's_range": [0.4, 1.63], "r²SCAN's_standard_error": 0.28, "methods'_agreement_beyond_0.05_eV": {"on_each_member's_sign": {"agree": 4, "disagree": 0}, "on_each_pair's_order": {"agree": 5, "disagree": 0, "too_close_to_tell": 1}}}, "binding_to_the_vacancy_eV": null, "barrier_eV": {"count": 1, "mean": {"r²SCAN": 0.33, "PBEsol": 0.35, "RPBE": 0.13}, "methods'_agreement_beyond_0.05_eV": {"on_each_member's_sign": {"agree": 1, "disagree": 0}}}, "activation_over_the_host's_own_atom_eV": null}}, "hops": [{"hop": 1, "cell": 1, "between_sites_of": "Ti", "no_barrier": "From both sites the guest relaxed to within 1 Å of one place, so it makes no hop between them.", "no_binding": "The guest's places with and without the vacancy are 1.4 Å apart, so the difference between two sites might count as binding.", "doubts": ["At the start, the guest lies over 1 Å from its place in the hop of the host's own atom."], "substitution_energy_eV": {"r²SCAN": 0.4, "PBEsol": 0.8, "RPBE": 0.31}, "barrier_of_the_host's_own_atom_eV": {"r²SCAN": 0.31, "PBEsol": 0.4, "RPBE": 0.37}, "vacancy's_formation_energy_with_no_guest_eV": {"r²SCAN": 3.22, "RPBE": 2.9}, "in_r²SCAN": {"with_no_vacancy": {"distance_from_the_site_Å": 0.1, "neighbours": {"N": {"count": 4, "shortest_Å": 1.99, "mean_Å": 2.09}, "Ti": {"count": 5, "shortest_Å": 2.67, "mean_Å": 2.82}}, "charge_e": 0.87, "volume_Å³": 3.1, "moment_μB": 0.0, "cell's_moment_μB": 0.4}, "at_the_start": {"neighbours": {"N": {"count": 3, "shortest_Å": 2.05, "mean_Å": 2.14}, "Ti": {"count": 4, "shortest_Å": 2.9, "mean_Å": 3.1}}, "charge_e": 0.9, "volume_Å³": 3.6, "moment_μB": 0.0, "atoms_near": "N 1.09 1.23 1.21; N -1.94 0.35 -0.63; N 0.28 -1.96 -1.16; N 0.59 -1.62 1.95; Ti -0.07 -2.85 0.55; Ti 0.66 0.13 2.88; Al -1.32 0.89 -2.55; N -0.08 2.37 -2.10; Al -1.46 -2.05 -2.02; Ti -3.09 -0.96 0.12; Al 0.83 -1.28 -2.87; Ti 0.02 2.68 1.93; N -1.02 1.24 2.98; N -1.99 -2.73 0.49; Ti 2.94 1.08 1.50; N 1.87 0.24 -3.05; Ti 1.85 2.10 -2.26"}}}, {"hop": 2, "cell": 1, "between_sites_of": "Ti", "no_binding": "Beside the vacancy the guest led to an arrangement that is lower for the host's own atom too, and that gain would count as binding.", "doubts": ["Some of these results are doubtful; see the notes after them."], "barrier_eV": {"r²SCAN": 0.33, "PBEsol": 0.35, "RPBE": 0.13}, "end_over_start_eV": {"r²SCAN": -0.16, "PBEsol": -0.18, "RPBE": -0.19}, "substitution_energy_eV": {"r²SCAN": 1.63, "PBEsol": 1.88, "RPBE": 1.45}, "barrier_of_the_host's_own_atom_eV": {"r²SCAN": 0.92, "PBEsol": 0.98, "RPBE": 0.81}, "log10_of_the_hop's_rate_per_s": {"100 °C": {"r²SCAN": 8.4, "PBEsol": 8.2, "RPBE": 11.1, "spread": 2.9}, "400 °C": {"r²SCAN": 10.6, "PBEsol": 10.5, "RPBE": 12.2, "spread": 1.7}}, "in_r²SCAN": {"with_no_vacancy": {"distance_from_the_site_Å": 0.2, "neighbours": {"Al": {"count": 2, "shortest_Å": 2.67, "mean_Å": 2.72}, "N": {"count": 4, "shortest_Å": 2.09, "mean_Å": 2.23}, "Ti": {"count": 5, "shortest_Å": 2.81, "mean_Å": 3.03}}, "charge_e": null, "moment_μB": 0.0, "cell's_moment_μB": 1.3}, "at_the_start": {"neighbours": {"Al": {"count": 1, "shortest_Å": 2.72, "mean_Å": 2.72}, "N": {"count": 3, "shortest_Å": 2.07, "mean_Å": 2.1}, "Ti": {"count": 3, "shortest_Å": 2.71, "mean_Å": 2.91}}, "charge_e": 0.87, "volume_Å³": 3.4, "moment_μB": 0.0, "cell's_moment_μB": 0.7, "atoms_near": "N 1.28 -0.06 1.63; N -1.29 1.47 0.78; N -0.22 0.67 -1.99; Ti -0.71 2.36 -1.12; Al -1.29 -2.36 -0.39; Ti -0.97 0.56 2.58; Al 2.79 -0.88 0.78; Ti -0.50 -0.88 -3.05; N 1.82 2.71 0.97; Ti -0.11 3.10 1.44; Al -3.09 1.46 0.17; N 2.57 -2.41 -0.23; Al 2.87 2.02 -0.45; Ti 2.00 1.42 2.63"}, "at_the_top": {"neighbours": {"Al": {"count": 1, "shortest_Å": 2.64, "mean_Å": 2.64}, "N": {"count": 1, "shortest_Å": 2.0, "mean_Å": 2.0}, "Ti": {"count": 4, "shortest_Å": 2.76, "mean_Å": 2.99}}, "charge_e": 0.89, "volume_Å³": 3.7, "moment_μB": 0.0, "cell's_moment_μB": 0.9, "atoms_near": "N -1.29 1.00 -1.15; N 1.34 -1.96 0.74; N 0.30 0.30 2.50; Al 1.84 -0.56 1.81; N 0.29 -1.50 -2.22; Ti -1.54 -0.63 -2.20; N 1.36 2.00 -1.35; Ti 0.21 -2.73 -0.56; Al -2.33 -1.83 0.76; Al 1.89 2.37 0.51; Ti -1.70 2.64 -0.17; Ti -0.25 2.09 -2.47; N 2.95 0.83 1.10; N -2.32 1.79 1.62; Ti -1.48 0.66 2.96"}, "moving_most_across_the_top": "the guest", "at_the_end": {"neighbours": {"Al": {"count": 1, "shortest_Å": 2.76, "mean_Å": 2.76}, "N": {"count": 3, "shortest_Å": 1.99, "mean_Å": 2.19}, "Ti": {"count": 2, "shortest_Å": 2.83, "mean_Å": 2.96}}, "charge_e": 0.89, "volume_Å³": 3.5, "moment_μB": 0.0, "cell's_moment_μB": 0.0}, "jump_Å": 3.69, "neighbours_left_behind": 7, "other_atoms_that_moved_over_1_Å": [], "band": [[0.0, 0.0], [0.1, 0.05], [0.3, 0.03], [0.7, 0.12], [1.5, 0.24], [2.0, 0.09], [2.7, -0.13], [3.1, -0.17], [3.7, -0.27], [3.7, -0.27]], "moved_with_spin": false, "rise_in_the_cell's_pressure_from_start_to_top_GPa": 0.99, "estimated_change_at_a_relaxed_volume_eV": {"barrier": -0.01}}, "notes_on_the_results": {"doubts": ["At the start, a host atom lies over 1 Å from its place in the hop of the host's own atom.", "At the end, the guest lies over 1 Å from its place in the hop of the host's own atom."]}}, {"hop": 3, "cell": 2, "between_sites_of": "Ti", "no_barrier": "From both sites the guest relaxed to within 1 Å of one place, so it makes no hop between them.", "no_binding": "The guest's places with and without the vacancy are 2.8 Å apart, so the difference between two sites would count as binding.", "doubts": ["At the start, the guest lies over 1 Å from its place in the hop of the host's own atom."], "substitution_energy_eV": {"r²SCAN": 0.51, "PBEsol": 0.98, "RPBE": 0.33}, "barrier_of_the_host's_own_atom_eV": {"r²SCAN": 0.62, "PBEsol": 0.72, "RPBE": 0.52}, "vacancy's_formation_energy_with_no_guest_eV": {"r²SCAN": 2.84, "PBEsol": 3.07, "RPBE": 2.36}, "in_r²SCAN": {"with_no_vacancy": {"distance_from_the_site_Å": 0.3, "neighbours": {"N": {"count": 4, "shortest_Å": 1.96, "mean_Å": 2.03}, "Ti": {"count": 7, "shortest_Å": 2.61, "mean_Å": 2.74}}, "charge_e": 0.87, "volume_Å³": 2.8, "moment_μB": 0.0, "cell's_moment_μB": 0.1}, "at_the_start": {"neighbours": {"N": {"count": 4, "shortest_Å": 1.94, "mean_Å": 2.06}, "Ti": {"count": 5, "shortest_Å": 2.71, "mean_Å": 3.01}}, "charge_e": 0.88, "volume_Å³": 3.2, "moment_μB": 0.0, "cell's_moment_μB": 0.9, "atoms_near": "N -1.21 1.26 0.85; N 1.60 0.10 1.24; N 0.97 0.84 -1.65; N -1.60 -0.83 -1.23; Ti 2.57 0.49 -0.71; Ti -2.69 0.60 -0.23; Ti -1.19 0.45 -2.74; Al -1.12 2.86 -0.08; Al 0.81 0.41 2.96; N -1.81 2.08 -1.66; N 2.58 -1.90 -0.61; Ti -2.36 -2.27 -0.04; Ti 2.72 -1.39 1.21; N -1.71 -2.36 1.71; Ti -0.87 -2.43 -2.25"}}}, {"hop": 4, "cell": 3, "between_sites_of": "Ti", "no_barrier": "From both sites the guest relaxed to within 1 Å of one place, so it makes no hop between them.", "no_binding": "The guest's places with and without the vacancy are 1.3 Å apart, so the difference between two sites might count as binding.", "substitution_energy_eV": {"r²SCAN": 0.98, "PBEsol": 1.31, "RPBE": 0.85}, "barrier_of_the_host's_own_atom_eV": {"r²SCAN": 0.59, "PBEsol": 0.45, "RPBE": 0.56}, "vacancy's_formation_energy_with_no_guest_eV": {"r²SCAN": 2.75, "PBEsol": 3.31, "RPBE": 2.3}, "in_r²SCAN": {"with_no_vacancy": {"distance_from_the_site_Å": 0.1, "neighbours": {"Al": {"count": 3, "shortest_Å": 2.57, "mean_Å": 2.7}, "N": {"count": 5, "shortest_Å": 2.06, "mean_Å": 2.17}, "Ti": {"count": 3, "shortest_Å": 2.73, "mean_Å": 2.97}}, "charge_e": 0.88, "volume_Å³": 3.0, "moment_μB": 0.0, "cell's_moment_μB": 1.1}, "at_the_start": {"neighbours": {"Al": {"count": 1, "shortest_Å": 2.72, "mean_Å": 2.72}, "N": {"count": 4, "shortest_Å": 2.07, "mean_Å": 2.14}, "Ti": {"count": 2, "shortest_Å": 2.95, "mean_Å": 3.05}}, "charge_e": 0.89, "volume_Å³": 3.4, "moment_μB": 0.0, "cell's_moment_μB": 0.9, "atoms_near": "N 1.84 0.91 -0.19; N 0.56 0.04 2.04; N -1.08 -1.64 -0.83; N -0.70 1.90 -0.94; Al 1.62 1.49 1.60; Ti 1.21 2.56 -0.84; Al -2.72 -0.96 -1.23; Ti -0.27 -1.04 -2.96; Al -0.93 -0.53 3.01; N 1.45 -1.98 -2.05; N -1.82 1.91 1.94; Al -1.78 2.81 0.28; Ti -1.69 -2.81 0.76; Ti 1.62 -1.38 2.64; N -3.39 0.15 0.12; Ti 0.10 -3.11 -1.47; N 0.10 -3.55 0.40"}}}], "run_times": ["r²SCAN relaxations and elastic bands in our DFT code, for a hop into a vacancy, 4 runs (119 atoms): 36 to 44 s each on one H200.", "searches for lower electronic states, and single points in r²SCAN, PBEsol and RPBE, in our DFT code, 6 runs (119 to 120 atoms): 34 to 154 s each on one H200.", "a search for paths on the learned potential PET-MAD-S 1.6, 4 runs (119 atoms): 68 to 720 s each on 4 vCPUs (AMD EPYC, Intel Xeon).", "r²SCAN relaxations and elastic bands in our DFT code, for a hop into a vacancy, 4 runs (119 atoms): 17 to 31 s each on one H100.", "searches for lower electronic states, and single points in r²SCAN, PBEsol and RPBE, in our DFT code, 9 runs (119 to 120 atoms): 37 to 179 s each on one H100.", "r²SCAN relaxations in our DFT code, of a guest on the host's site, 4 runs (120 atoms): 94 to 257 s each on 8 vCPUs (AMD EPYC 9755, Intel Xeon).", "r²SCAN relaxation of an element's crystal in our DFT code, 2 runs (1 to 2 atoms): 8 to 12 s each on 8 vCPUs (AMD EPYC).", "PBEsol relaxation of an element's crystal in our DFT code, 2 runs (1 to 2 atoms): 7 to 8 s each on 8 vCPUs (AMD EPYC).", "RPBE relaxation of an element's crystal in our DFT code, 2 runs (1 to 2 atoms): 6 to 8 s each on 8 vCPUs (AMD EPYC)."]}